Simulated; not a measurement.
{"step": "CHCHCCHCH* → CHCHCCH* + CH*", "face": "Cu(111)", "about": "Part of a network of reactions for the thermal atomic layer deposition of Cu on itself. The slab was cut from the crystal at rev-vdW-DF2's lattice (a = 3.608 Å), and is 6.2 Å thick, with its lowest 50% of atoms held. In rev-vdW-DF2's tests of this slab with Cl, CO and an adatom, a finer k-mesh than the energies' moved an energy of adsorption by up to 0.02 eV (1.4%), a wider cell (where the site was the same) by 0.03 eV (2.2%), and more held layers by 0.04 eV (3.0%), where the percentages are of those energies' mean size.", "method": "Plane-wave PAW DFT in our DFT code. rev-vdW-DF2 made the structures and vibrations, from starts that learned potentials proposed, and r²SCAN+rVV10, optB88-vdW and RPBE are single points on those structures. optB88-vdW is close kin to rev-vdW-DF2, so their agreement shows little, and RPBE has no dispersion, so it binds large fragments too weakly. A star marks what is adsorbed. Each fragment is alone in its cell on a clean face, where a film that grows is crowded and rough. Energies are electronic, with no zero-point energy unless they say so. The slab is Cu64, with its lowest 32 atoms held, in a cell of 0.90 nm² by 22.5 Å, with a dipole correction. Its k-mesh is 2×2 shifted for structures and 4×4 shifted for energies, which are extrapolated from a Gaussian smearing of 0.2 eV. Each energy had a search for lower electronic states. rev-vdW-DF2's also tested for a magnet, and the other methods have spin only where it found one. Wavenumbers are with the slab held still, so by the reduced mass the stretch of a bond to one of its atoms is too low, by up to about half where that atom is much the lighter. Reactants and products are each at their lowest found, and apart, from runs that aren't among those timed here. Atoms count as bonded within 1.22 times the sum of their covalent radii plus 0.1 Å, and hollows of different stacking aren't told apart.", "search": "The learned potential PET-MAD began 18 scans and 40 guesses with the bonds half made, and refined the lowest, which it also tried at 24 other places. Another learned potential climbed from 32 copies of the lowest tops. DFT tried 3 of the lowest paths, and a lower one may exist. Moves between sites and conformers are taken to be faster than the step. One calculator jumped between all these structures, which is the likely cause of any warning on its trajectory's energy.", "known_errors": ["Against 15 barriers of small molecules on Ru, Rh, Ir and NiAl, derived from measurements (three are those of functionals that match molecular beams, one of them RPBE), the mean absolute error was 0.41 eV (46% of the mean size) in rev-vdW-DF2, 0.50 (55%) in r²SCAN+rVV10, 0.35 (39%) in optB88-vdW and 0.16 (18%) in RPBE. On average rev-vdW-DF2 put the 7 from the gas 0.56 eV (77%) too low, the 5 splittings on the surface 0.29 eV (31%) too low and the 3 recombinations 0.28 eV (22%) too high. In rev-vdW-DF2, 29 differences between them of over 0.2 eV (0.87 on average) were 58% off, and 86% had the right sign. So rev-vdW-DF2 missed our pass mark (0.2 eV and 25%, with differences under 50% off and 85% right in sign). RPBE met it. Trends between faces are barely tested. No measured case had a halogen, a precursor or a large ligand, or was on Mo or a silicide.", "A random 162 steps were searched again on PET-MAD alone, about three times as hard and from another seed. In rev-vdW-DF2 its top was over 0.1 eV lower (about 14% of a typical barrier) in 24, and that much higher in 11. Only 10 of the lower ones were converged saddles that lead to the products, and those were at most 0.5 eV lower.", "As a test of the program alone, VASP made r²SCAN+rVV10 single points on the same structures for 1099 steps of smaller fragments without spin. Its barriers differed from our DFT code's by a mean 0.004 eV (0.6% of their mean size), and by at most 0.03."], "outcome": "The top is a saddle that was converged on DFT's forces, with a negative curvature along its mode. DFT relaxations from its two sides gave the structures before and after it. Those could stop at 0.05 eV/Å, so either may be a shelf and no true minimum.", "top_above_the_reactants_eV": {"rev-vdW-DF2": 2.09, "r²SCAN+rVV10": 2.21, "optB88-vdW": 2.09, "RPBE": 2.1, "range": "0.12 eV, 6% of their mean size (0.12 eV without RPBE)"}, "reaction_energy_eV": {"rev-vdW-DF2": 1.51, "r²SCAN+rVV10": 1.46, "optB88-vdW": 1.55, "RPBE": 1.5, "range": "0.09 eV, 6% of their mean size (0.09 eV without RPBE)", "signs": "agree"}, "rates": {"about": "By transition-state theory, at kT/h over the highest in free energy of the top and the two sides, with no tunnelling, diffusion or count of equivalent paths. Where two fragments meet, a constant is per site, and is to be multiplied by both coverages. The adsorbate's atoms vibrate harmonically on a rigid slab, with imaginary modes and those under 50 cm⁻¹ raised to that, which understates the entropy of what is loosely bound.", "°C": [200, 300, 400], "forward": {"rev-vdW-DF2_zero_point_change_to_the_top_eV": -0.09, "rev-vdW-DF2_prefactor_over_the_top_at_300_°C_per_s": "9.5e+12", "log10_rate_constant_per_s": {"rev-vdW-DF2": [-8.4, -4.6, -1.9], "r²SCAN+rVV10": [-9.6, -5.6, -2.8], "optB88-vdW": [-8.4, -4.6, -1.9], "RPBE": [-8.5, -4.7, -2.0], "range": [1.2, 1.0, 0.9], "range_without_RPBE": [1.2, 1.0, 0.9]}}, "backward": {"rev-vdW-DF2_zero_point_change_to_the_top_eV": 0.01, "rev-vdW-DF2_prefactor_over_the_top_at_300_°C_per_s": "5.0e+12", "log10_rate_constant_per_s": {"rev-vdW-DF2": [6.3, 7.4, 8.2], "r²SCAN+rVV10": [4.6, 6.1, 7.0], "optB88-vdW": [6.7, 7.8, 8.5], "RPBE": [6.1, 7.3, 8.1], "range": [2.1, 1.7, 1.5], "range_without_RPBE": [2.1, 1.7, 1.5]}}}, "in_rev-vdW-DF2": {"apart": {"CHCHCCHCH*": "C to 3 Cu (×3); C to 1 Cu (×2)", "CH*": "C to 3 Cu", "CHCHCCH*": "C to 3 Cu (×3); C to 1 Cu"}, "along_the_path": {"before": {"eV_against_the_top_on_the_structures_mesh": -1.76, "parting_C6–C8_Å": 1.42, "bonded": "C to 2 Cu; C to 1 Cu; C to 3 Cu"}, "top": {"eV_against_the_top_on_the_structures_mesh": 0.0, "parting_C6–C8_Å": 2.15, "bonded": "C to 2 Cu (×3); C to 3 Cu"}, "after": {"eV_against_the_top_on_the_structures_mesh": -0.31, "parting_C6–C8_Å": 3.08, "bonded": "C to 3 Cu (×4); C to 1 Cu"}}, "at_the_top": {"bonds_to_the_slab_Å": {"C1–Cu(s)": [2.01, 2.13], "C5–Cu(s)": [1.94, 2.2], "C6–Cu(s)": [2.0, 2.31], "C8–Cu(s)": [1.9, 1.92, 2.01]}, "own_bonds_Å": {"C1–H2": 1.1, "C1–C3": 1.39, "C3–H4": 1.1, "C3–C5": 1.44, "C5–C6": 1.37, "C6–H7": 1.1, "C8–H9": 1.1}, "bader_charge_e": -1.22, "bader_charges_e": {"C1": -0.33, "H2": 0.02, "C3": -0.03, "H4": 0.03, "C5": -0.28, "C6": -0.23, "H7": 0.06, "C8": -0.53, "H9": 0.07}, "work_function_eV": {"clean": 5.02, "with_it": 4.41}, "d_band_centre_of_the_bonded_atoms_when_clean_eV": -2.44, "largest_move_of_a_slab_atom_Å": 0.23, "wavenumbers_cm-1": "303i 135 171 230 257 324 359 391 407 515 529 563 589 736 781 847 907 948 1036 1126 1224 1349 1399 2954 2994 3005 3022", "structure_Å": "C1 0.00 0.00 1.74; H2 -0.72 -0.49 2.41; C3 0.55 1.17 2.25; H4 0.24 1.55 3.24; C5 1.55 1.90 1.51; C6 2.37 2.97 1.76; H7 2.43 3.53 2.70; C8 4.43 2.61 1.29; H9 4.62 2.59 2.37; Cu(s) 0.76 -0.99 0.17; Cu(s) -0.55 1.23 0.10; Cu(s) 2.14 1.10 -0.16; Cu(s) 0.81 3.43 0.11; Cu(s) 3.31 3.62 0.12; Cu(s) 4.64 1.15 0.05; Cu(s) 5.84 3.45 0.13"}}, "run_times": ["a search for a fragment's poses with the learned potential PET-MAD (73 atoms): 1,236 s on 16 vCPUs (Intel Xeon).", "a search for a step's saddles with the learned potential PET-MAD (73 atoms): 1,051 s on 16 vCPUs (Intel Xeon).", "rev-vdW-DF2 search for a saddle and its ends in our DFT code, with the learned potential PET-MAD choosing the steps (73 atoms): 1,789 s on 16 vCPUs (Intel Xeon).", "rev-vdW-DF2 relaxation of a slab in our DFT code (64 atoms): 33 s on 16 vCPUs (AMD EPYC).", "rev-vdW-DF2 single point on a slab in our DFT code, with a search for lower electronic states, 3 runs (64 to 73 atoms): 61 to 407 s each on 16 vCPUs (AMD EPYC, Intel Xeon).", "r²SCAN+rVV10 single point on a slab in our DFT code, with a search for lower electronic states, 2 runs (64 to 73 atoms): 156 to 219 s each on 16 vCPUs (AMD EPYC).", "optB88-vdW single point on a slab in our DFT code, with a search for lower electronic states, 2 runs (64 to 73 atoms): 51 to 169 s each on 16 vCPUs (AMD EPYC, Intel Xeon).", "RPBE single point on a slab in our DFT code, with a search for lower electronic states, 2 runs (64 to 73 atoms): 42 to 70 s each on 16 vCPUs (AMD EPYC).", "searches for saddles and their ends with a learned potential, and not DFT (73 atoms): 24 s on one shared H100.", "rev-vdW-DF2 force constants of an adsorbate by finite differences in our DFT code, 2 runs (73 atoms): 658 to 1,116 s each on 16 vCPUs (Intel Xeon)."]}